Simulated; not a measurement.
{"formula": "Li2BaCaP2", "space_group": "P-3m1", "property": "effective masses", "method": {"name": "r²SCAN without spin–orbit coupling or phonons, as the bare bands' conductivity masses, averaged over each edge's carriers at 300 K", "program": "The DFT code and BoltzTraP2 26.3.1", "known_error": "In our tests against HSE06 with spin–orbit coupling, r²SCAN's mean masses were 8% off for the electrons of 12 semiconductors and 13% off for the holes of nine, which were mostly too light."}, "notes": ["A carrier's mass is the harmonic mean over directions.", "The distance to the next band is the least at one k-point, among the states within 0.1 eV of the edge."], "values": {"electron_mass_mₑ": 0.53, "electron_masses_by_direction_mₑ": {"in the ab plane": 0.39, "along c": 1.7}, "electron_density_of_states_mass_mₑ": 1.5, "effective_density_of_conduction_states_at_300_K_per_cm3": 4.7e+19, "conduction_bottom_at": "M", "distance_to_the_next_conduction_band_eV": 1.27, "hole_mass_mₑ": 0.34, "hole_masses_by_direction_mₑ": {"in the ab plane": 0.7, "along c": 0.17}, "hole_density_of_states_mass_mₑ": 0.4, "effective_density_of_valence_states_at_300_K_per_cm3": 6.3e+18, "valence_top_at": "Γ", "distance_to_the_next_valence_band_eV": 0.18}, "structure": {"cell": {"a": 4.421, "c": 7.825}, "sites": [["Li", "2d", "1/3", "2/3", 0.3202], ["Ba", "1a", 0, 0, 0], ["Ca", "1b", 0, 0, 0.5], ["P", "2d", "1/3", "2/3", 0.7155]], "relaxed_in": "r²SCAN", "starting_structure": "a calculated one from the Alexandria database"}, "ground_state": {"method": "r²SCAN", "program": "dft", "energy_above_hull_meV_per_atom": 5, "magnetic_order": "none"}, "notes_on_the_results": {"notes": ["The remaining notes are on the crystal's structure and ground state.", "At its size, the gap in r²SCAN is typically 20 to 40% too narrow, by our tests, and can be under half the real one."]}, "run_times": {"this_property": ["r²SCAN single point with band energies, 4 runs (6 atoms, 75 k-points): from 6 s (bands at 54 k-points) to 12 s (bands at 258 k-points) on 4 vCPUs (Intel Xeon), summing to 40 s.", "r²SCAN single point with band energies, 2 runs (6 atoms, 75 k-points, bands at 320 k-points): 3 to 6 s each on 16 vCPUs.", "BoltzTraP2, band interpolation and Boltzmann transport (6 atoms, 4 bands, 746 irreducible k-points): 39 s on 4 vCPUs (AMD EPYC).", "Together these used 7.7 vCPU-minutes."]}}